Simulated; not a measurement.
{"material": "amorphous Lu₂Zr₂O₇ on SiGe", "family": "amorphous insulators on silicon, germanium and other cubic channels", "design": {"channel": "SiGe", "host": "Lu", "guest": "Zr", "share": 0.5, "nitrogen": 0}, "what": "one periodic stack of partly crystallised Lu₂Zr₂O₇ and SiGe(001), with two interfaces", "formula": "Lu20Zr20Ge44O86Si44", "method": "A stack is periodic, with two abrupt interfaces on SiGe(001), and has no native oxide, interlayer, hydrogen or fixed charge. The insulator has just enough extra anions to take the electrons of the faces' cut bonds. The channel is an unstrained, ordered cell of eight atoms, and not a random alloy. The insulator was melted and quenched between the faces by the learned potential PET-MAD, with every mass set to 25 u, under restraints that keep the channel whole, its back bonds free of anions, the anions apart and the film unpolarised. Then r²SCAN relaxed it for up to about eight steps at one k-point, with the channel's inner planes held, and lined up the two sides by the potentials at their atoms. The insulator's edges are medians over 6 cells of the glass alone, which PET-MAD quenched and r²SCAN relaxed. They are from PBE0 with 1/ε∞ of exact exchange, in one snapshot of PET-MAD's zero-point and 300 K vibrations. The channel's edges are HSE06's at r²SCAN's lattice, with the valence edge raised as spin–orbit coupling raises r²SCAN's. The code is our DFT code, but for the channel's lattice and spin–orbit shift and the glass's ε∞, which are VASP's.", "check_against_measurements": {"summary": "This method failed its check, against internal photoemission from one group on 12 channels and photoemission from seven groups on silicon. Between channels, a change in the insulator's conduction edge over the channel's valence edge was 0.68 eV off (root mean square), where 0.5 was allowed and predicting no change gives 0.70. A change of insulator was 0.69 eV off for electrons, against 0.64, and 0.87 for holes, against 0.92. Without silica, both were about twice as far off as predicting no change. Against internal photoemission, the conduction edges of insulators other than silica lay 0.5 eV too low on silicon, on average, and 0.5 eV too high on germanium. Barriers for holes were 0.7 eV too high on average, and Al₂O₃'s and HfO₂'s on silicon 0.9 to 2.3 eV too high. Nine of the alloy channels weren't compared, SiGe among them. The channel's gap, which the barrier for electrons subtracts, is unchecked, as are the density, the permittivity and the bonds.", "properties": {}}, "caveats": ["The potential feels no long-range field, and it sets where the ions near the interface end up, and so the interface's dipole. Melting eight pairs again in r²SCAN moved their mean barriers by up to 0.7 eV, and the standard errors leave that out.", "A stack has a gap if r²SCAN gives it over 0.3 eV at its one k-point. The others are averaged in, and the mean is unsound if they are the majority.", "By our own rule, a cell is partly crystallised if its cations' strongest Bragg peak is over half a perfect crystal's. Glassy ones have 0.15 to 0.4 of it, and some lie between.", "The hybrid's gaps of these glasses can miss those of real films by about 2 eV either way. Silica's is 9.9 eV against a measured 8.9 (Afanas'ev and Stesmans, 2000)."], "this_stack": {"electron_barrier_ev": 2.302, "hole_barrier_ev": 2.666, "r2scan_gap_at_one_k_point_ev": 1.142}, "mean_of_all_stacks": {"electron_barrier_ev": 2.185, "hole_barrier_ev": 2.782, "percent_with_a_gap": 100.0}, "partly_crystallised": true, "strongest_bragg_peak_of_the_cations": 0.578, "mean_atom_of_the_channel_faces": {"bonds_to_insulator_anions": 2.062, "bonds_to_insulator_cations": 0.0, "bonds_along_the_face": 0.0, "share_with_under_four_bonds": 0.0}, "largest_force_left_ev_angstrom": 0.041, "quench_ps": 13.8, "structure_from_learned_potential": {"lattice_angstrom": [[11.106, 0.0, 0.0], [0.0, 11.106, 0.0], [0.0, 0.0, 29.323]], "sites_fractional": [["Si", 0.9756, 0.972, 0.4731], ["Ge", 0.2802, 0.264, 0.4806], ["Si", 0.035, 0.5179, 0.4763], ["Ge", 0.2295, 0.7522, 0.4735], ["Si", 0.5393, 0.0041, 0.4811], ["Ge", 0.7359, 0.2332, 0.4689], ["Si", 0.4804, 0.4748, 0.4726], ["Ge", 0.7673, 0.7553, 0.4679], ["Si", 0.132, 0.3715, 0.4303], ["Ge", 0.3889, 0.1141, 0.433], ["Si", 0.1092, 0.8712, 0.4231], ["Ge", 0.3776, 0.627, 0.4297], ["Si", 0.6119, 0.3685, 0.4242], ["Ge", 0.8832, 0.12, 0.4256], ["Si", 0.6224, 0.8729, 0.4255], ["Ge", 0.8897, 0.6126, 0.426], ["Si", 0.0072, 0.2509, 0.3809], ["Ge", 0.2474, 0.0011, 0.382], ["Si", 0.9986, 0.7446, 0.3765], ["Ge", 0.2485, 0.5019, 0.3806], ["Si", 0.4971, 0.2406, 0.3787], ["Ge", 0.7472, 0.001, 0.3785], ["Si", 0.5005, 0.7474, 0.38], ["Ge", 0.7449, 0.4968, 0.3803], ["Si", 0.1223, 0.125, 0.3314], ["Ge", 0.3778, 0.375, 0.3314], ["Si", 0.1223, 0.625, 0.3314], ["Ge", 0.3778, 0.875, 0.3314], ["Si", 0.6223, 0.125, 0.3314], ["Ge", 0.8778, 0.375, 0.3314], ["Si", 0.6223, 0.625, 0.3314], ["Ge", 0.8778, 0.875, 0.3314], ["Si", 0.0027, 0.0, 0.2841], ["Ge", 0.2472, 0.25, 0.2841], ["Si", 0.0027, 0.5, 0.2841], ["Ge", 0.2472, 0.75, 0.2841], ["Si", 0.5027, 0.0, 0.2841], ["Ge", 0.7472, 0.25, 0.2841], ["Si", 0.5027, 0.5, 0.2841], ["Ge", 0.7472, 0.75, 0.2841], ["Si", 0.1223, 0.375, 0.2367], ["Ge", 0.3778, 0.125, 0.2367], ["Si", 0.1223, 0.875, 0.2367], ["Ge", 0.3778, 0.625, 0.2367], ["Si", 0.6223, 0.375, 0.2367], ["Ge", 0.8778, 0.125, 0.2367], ["Si", 0.6223, 0.875, 0.2367], ["Ge", 0.8778, 0.625, 0.2367], ["Si", 0.0027, 0.25, 0.1894], ["Ge", 0.2472, 0.0, 0.1894], ["Si", 0.0027, 0.75, 0.1894], ["Ge", 0.2472, 0.5, 0.1894], ["Si", 0.5027, 0.25, 0.1894], ["Ge", 0.7472, 0.0, 0.1894], ["Si", 0.5027, 0.75, 0.1894], ["Ge", 0.7472, 0.5, 0.1894], ["Si", 0.1223, 0.125, 0.142], ["Ge", 0.3778, 0.375, 0.142], ["Si", 0.1223, 0.625, 0.142], ["Ge", 0.3778, 0.875, 0.142], ["Si", 0.6223, 0.125, 0.142], ["Ge", 0.8778, 0.375, 0.142], ["Si", 0.6223, 0.625, 0.142], ["Ge", 0.8778, 0.875, 0.142], ["Si", 0.9956, 0.0088, 0.093], ["Ge", 0.2461, 0.2516, 0.0927], ["Si", 0.003, 0.507, 0.0941], ["Ge", 0.2442, 0.7522, 0.0943], ["Si", 0.4959, 0.0096, 0.0954], ["Ge", 0.7419, 0.2505, 0.0927], ["Si", 0.505, 0.502, 0.0924], ["Ge", 0.7456, 0.7529, 0.092], ["Si", 0.1186, 0.3795, 0.0464], ["Ge", 0.3936, 0.1475, 0.0441], ["Si", 0.1235, 0.8885, 0.0486], ["Ge", 0.3814, 0.6345, 0.0471], ["Si", 0.621, 0.3742, 0.042], ["Ge", 0.8638, 0.1266, 0.0419], ["Si", 0.6068, 0.8823, 0.0489], ["Ge", 0.8944, 0.6423, 0.045], ["Si", 0.9809, 0.2707, 0.0], ["Ge", 0.271, 0.0019, 0.0035], ["Si", 0.0148, 0.7783, 0.995], ["Ge", 0.2749, 0.4866, 0.0015], ["Si", 0.5073, 0.2639, 0.9836], ["Ge", 0.6977, 0.0185, 0.9949], ["Si", 0.4742, 0.7811, 0.9985], ["Ge", 0.778, 0.4913, 0.0043], ["Zr", 0.5997, 0.607, 0.5696], ["O", 0.4336, 0.9552, 0.7914], ["Lu", 0.6869, 0.7439, 0.9134], ["O", 0.0155, 0.0686, 0.8693], ["Lu", 0.9345, 0.0863, 0.6238], ["O", 0.7907, 0.6115, 0.8734], ["O", 0.0587, 0.3781, 0.7109], ["Lu", 0.8661, 0.378, 0.575], ["O", 0.0595, 0.5735, 0.7869], ["O", 0.0905, 0.98, 0.6111], ["O", 0.8836, 0.2737, 0.7599], ["O", 0.7706, 0.4938, 0.6982], ["Zr", 0.1686, 0.6817, 0.902], ["Zr", 0.6609, 0.5289, 0.8362], ["Zr", 0.7169, 0.9002, 0.6677], ["Zr", 0.6304, 0.6153, 0.7311], ["Lu", 0.5784, 0.2867, 0.7842], ["O", 0.5818, 0.7337, 0.85], ["Lu", 0.6321, 0.393, 0.6543], ["O", 0.2859, 0.6436, 0.7079], ["O", 0.7663, 0.2691, 0.5264], ["O", 0.5128, 0.2917, 0.9259], ["O", 0.4454, 0.782, 0.6659], ["O", 0.4655, 0.2161, 0.8382], ["O", 0.5994, 0.1365, 0.9699], ["O", 0.3777, 0.3906, 0.4972], ["O", 0.5734, 0.4791, 0.7778], ["O", 0.3773, 0.8851, 0.979], ["O", 0.7299, 0.7357, 0.6962], ["O", 0.6901, 0.1249, 0.8115], ["O", 0.1166, 0.7035, 0.9676], ["O", 0.6732, 0.7854, 0.6037], ["Lu", 0.2252, 0.0442, 0.6644], ["O", 0.9568, 0.076, 0.7857], ["Zr", 0.1404, 0.1701, 0.9033], ["O", 0.015, 0.3094, 0.8859], ["O", 0.0155, 0.823, 0.7791], ["O", 0.8027, 0.0111, 0.5743], ["Lu", 0.2075, 0.0165, 0.5516], ["O", 0.7995, 0.8565, 0.8549], ["Lu", 0.11, 0.5751, 0.5744], ["O", 0.981, 0.4658, 0.5233], ["O", 0.2667, 0.5367, 0.9426], ["Lu", 0.924, 0.7042, 0.8305], ["O", 0.0279, 0.5711, 0.8853], ["O", 0.2145, 0.6915, 0.6152], ["O", 0.9162, 0.4241, 0.8268], ["O", 0.2572, 0.8496, 0.5187], ["O", 0.5344, 0.7241, 0.9545], ["O", 0.5213, 0.955, 0.5318], ["Zr", 0.5226, 0.1229, 0.692], ["Zr", 0.8291, 0.8295, 0.5684], ["O", 0.6409, 0.9737, 0.7291], ["Zr", 0.0585, 0.2095, 0.7473], ["O", 0.8919, 0.3763, 0.9768], ["O", 0.2477, 0.0529, 0.9454], ["O", 0.2479, 0.0455, 0.8558], ["Lu", 0.0771, 0.8022, 0.6416], ["Lu", 0.4736, 0.8804, 0.5989], ["O", 0.0561, 0.1899, 0.9644], ["O", 0.4913, 0.4636, 0.6008], ["O", 0.1861, 0.0663, 0.7666], ["O", 0.696, 0.35, 0.8512], ["Lu", 0.4, 0.6751, 0.828], ["Lu", 0.8813, 0.4594, 0.9048], ["O", 0.2394, 0.4488, 0.6099], ["O", 0.2553, 0.5485, 0.8548], ["O", 0.2672, 0.774, 0.784], ["Lu", 0.8774, 0.2256, 0.8374], ["O", 0.5705, 0.5341, 0.5087], ["Zr", 0.3737, 0.8326, 0.728], ["O", 0.0421, 0.0325, 0.5147], ["Lu", 0.8765, 0.9671, 0.9059], ["Lu", 0.6138, 0.905, 0.8123], ["O", 0.594, 0.0208, 0.6333], ["Lu", 0.3694, 0.9458, 0.9023], ["Zr", 0.3507, 0.1093, 0.798], ["O", 0.3865, 0.0047, 0.7018], ["O", 0.7874, 0.1432, 0.8962], ["Zr", 0.1085, 0.4327, 0.8397], ["O", 0.4312, 0.2056, 0.7479], ["O", 0.8787, 0.8448, 0.6377], ["O", 0.5418, 0.9982, 0.8766], ["O", 0.9685, 0.711, 0.5811], ["O", 0.655, 0.2356, 0.7179], ["O", 0.1873, 0.8618, 0.6985], ["O", 0.7363, 0.5164, 0.6031], ["Zr", 0.0876, 0.9606, 0.8146], ["O", 0.256, 0.211, 0.5368], ["O", 0.8748, 0.8709, 0.4926], ["Zr", 0.3696, 0.6169, 0.6453], ["O", 0.728, 0.7127, 0.5247], ["O", 0.6449, 0.1063, 0.4897], ["O", 0.064, 0.1541, 0.6814], ["O", 0.1461, 0.298, 0.7973], ["O", 0.9895, 0.4837, 0.6212], ["O", 0.4871, 0.2587, 0.6496], ["Zr", 0.3762, 0.4229, 0.905], ["Zr", 0.6587, 0.143, 0.5708], ["O", 0.0682, 0.8145, 0.8675], ["O", 0.8307, 0.0391, 0.6808], ["O", 0.7135, 0.9279, 0.9451], ["O", 0.5041, 0.2171, 0.559], ["O", 0.4929, 0.5177, 0.8673], ["O", 0.4484, 0.6906, 0.5843], ["O", 0.997, 0.2548, 0.6003], ["O", 0.3213, 0.7732, 0.8835], ["O", 0.3839, 0.373, 0.9796], ["O", 0.5138, 0.7373, 0.7626], ["Lu", 0.8553, 0.624, 0.651], ["O", 0.5243, 0.543, 0.6828], ["Zr", 0.6112, 0.1658, 0.8839], ["Zr", 0.1303, 0.7008, 0.743], ["Zr", 0.1055, 0.3384, 0.6455], ["O", 0.9376, 0.8601, 0.9616], ["O", 0.133, 0.6213, 0.4962], ["O", 0.3276, 0.9925, 0.6063], ["Zr", 0.3791, 0.3089, 0.5943], ["Lu", 0.9089, 0.4679, 0.7519], ["O", 0.0085, 0.6681, 0.6924], ["Lu", 0.7843, 0.1058, 0.7449], ["O", 0.2464, 0.3128, 0.8845], ["O", 0.7482, 0.5536, 0.9506], ["O", 0.2538, 0.2273, 0.6362], ["O", 0.7399, 0.2541, 0.6145], ["O", 0.7737, 0.6085, 0.7834]]}, "structure_after_r2scan": {"lattice_angstrom": [[11.106, 0.0, 0.0], [0.0, 11.106, 0.0], [0.0, 0.0, 29.323]], "sites_fractional": [["Si", 0.9798, 0.9702, 0.4735], ["Ge", 0.2821, 0.2636, 0.4807], ["Si", 0.0353, 0.5147, 0.476], ["Ge", 0.23, 0.7467, 0.473], ["Si", 0.5398, 0.0036, 0.4804], ["Ge", 0.7357, 0.2304, 0.469], ["Si", 0.4827, 0.4729, 0.4727], ["Ge", 0.7701, 0.7557, 0.4682], ["Si", 0.1327, 0.3688, 0.4306], ["Ge", 0.3891, 0.1146, 0.4334], ["Si", 0.1113, 0.868, 0.4234], ["Ge", 0.3802, 0.6262, 0.4301], ["Si", 0.6136, 0.366, 0.4245], ["Ge", 0.8848, 0.1197, 0.4266], ["Si", 0.6243, 0.8708, 0.4261], ["Ge", 0.8896, 0.6127, 0.4268], ["Si", 0.0067, 0.2504, 0.3805], ["Ge", 0.2477, 1.0, 0.3817], ["Si", 0.9982, 0.7443, 0.3764], ["Ge", 0.249, 0.5011, 0.3808], ["Si", 0.4973, 0.2405, 0.3784], ["Ge", 0.7478, 0.0005, 0.3788], ["Si", 0.5011, 0.7476, 0.3796], ["Ge", 0.7453, 0.496, 0.3802], ["Si", 0.1223, 0.125, 0.3314], ["Ge", 0.3778, 0.375, 0.3314], ["Si", 0.1223, 0.625, 0.3314], ["Ge", 0.3778, 0.875, 0.3314], ["Si", 0.6223, 0.125, 0.3314], ["Ge", 0.8778, 0.375, 0.3314], ["Si", 0.6223, 0.625, 0.3314], ["Ge", 0.8778, 0.875, 0.3314], ["Si", 0.0027, 0.0, 0.2841], ["Ge", 0.2472, 0.25, 0.2841], ["Si", 0.0027, 0.5, 0.2841], ["Ge", 0.2472, 0.75, 0.2841], ["Si", 0.5027, 0.0, 0.2841], ["Ge", 0.7472, 0.25, 0.2841], ["Si", 0.5027, 0.5, 0.2841], ["Ge", 0.7472, 0.75, 0.2841], ["Si", 0.1223, 0.375, 0.2367], ["Ge", 0.3778, 0.125, 0.2367], ["Si", 0.1223, 0.875, 0.2367], ["Ge", 0.3778, 0.625, 0.2367], ["Si", 0.6223, 0.375, 0.2367], ["Ge", 0.8778, 0.125, 0.2367], ["Si", 0.6223, 0.875, 0.2367], ["Ge", 0.8778, 0.625, 0.2367], ["Si", 0.0027, 0.25, 0.1894], ["Ge", 0.2472, 0.0, 0.1894], ["Si", 0.0027, 0.75, 0.1894], ["Ge", 0.2472, 0.5, 0.1894], ["Si", 0.5027, 0.25, 0.1894], ["Ge", 0.7472, 0.0, 0.1894], ["Si", 0.5027, 0.75, 0.1894], ["Ge", 0.7472, 0.5, 0.1894], ["Si", 0.1223, 0.125, 0.142], ["Ge", 0.3778, 0.375, 0.142], ["Si", 0.1223, 0.625, 0.142], ["Ge", 0.3778, 0.875, 0.142], ["Si", 0.6223, 0.125, 0.142], ["Ge", 0.8778, 0.375, 0.142], ["Si", 0.6223, 0.625, 0.142], ["Ge", 0.8778, 0.875, 0.142], ["Si", 0.9954, 0.0073, 0.0931], ["Ge", 0.247, 0.2505, 0.0933], ["Si", 0.0053, 0.5036, 0.0951], ["Ge", 0.2398, 0.754, 0.0934], ["Si", 0.4963, 0.0086, 0.0961], ["Ge", 0.742, 0.2501, 0.0935], ["Si", 0.5036, 0.5026, 0.0929], ["Ge", 0.7471, 0.7512, 0.0932], ["Si", 0.1195, 0.3768, 0.0465], ["Ge", 0.3906, 0.1425, 0.0444], ["Si", 0.1124, 0.8841, 0.0449], ["Ge", 0.3785, 0.6336, 0.0473], ["Si", 0.6196, 0.3725, 0.0432], ["Ge", 0.8647, 0.1259, 0.0429], ["Si", 0.6093, 0.8804, 0.0508], ["Ge", 0.8925, 0.6344, 0.0468], ["Si", 0.9813, 0.2678, 0.0009], ["Ge", 0.2688, 0.9961, 0.0045], ["Si", 0.0036, 0.7599, 0.993], ["Ge", 0.2754, 0.4828, 0.0023], ["Si", 0.5089, 0.2607, 0.9864], ["Ge", 0.6993, 0.0181, 0.9979], ["Si", 0.4772, 0.7805, 0.0009], ["Ge", 0.7778, 0.4847, 0.006], ["Zr", 0.606, 0.6042, 0.5699], ["O", 0.4414, 0.9532, 0.7942], ["Lu", 0.7078, 0.738, 0.9227], ["O", 0.0205, 0.0643, 0.8702], ["Lu", 0.9437, 0.0771, 0.6245], ["O", 0.7995, 0.6136, 0.8756], ["O", 0.0695, 0.3733, 0.7107], ["Lu", 0.8705, 0.375, 0.5761], ["O", 0.0661, 0.5734, 0.7873], ["O", 0.1017, 0.9742, 0.6109], ["O", 0.8936, 0.2715, 0.7587], ["O", 0.7777, 0.4948, 0.6999], ["Zr", 0.1687, 0.6769, 0.903], ["Zr", 0.6624, 0.5378, 0.8403], ["Zr", 0.7253, 0.9013, 0.6684], ["Zr", 0.6435, 0.6165, 0.7334], ["Lu", 0.58, 0.2905, 0.7844], ["O", 0.587, 0.725, 0.8561], ["Lu", 0.6367, 0.3912, 0.6565], ["O", 0.2994, 0.6463, 0.711], ["O", 0.7694, 0.2678, 0.5264], ["O", 0.5162, 0.2874, 0.9288], ["O", 0.4575, 0.7838, 0.668], ["O", 0.4726, 0.2196, 0.84], ["O", 0.601, 0.1347, 0.9736], ["O", 0.3789, 0.3903, 0.4972], ["O", 0.5877, 0.4801, 0.7804], ["O", 0.3796, 0.8826, 0.9808], ["O", 0.7392, 0.7374, 0.6973], ["O", 0.6997, 0.148, 0.8135], ["O", 0.1197, 0.6983, 0.9693], ["O", 0.6855, 0.7795, 0.6054], ["Lu", 0.2335, 0.0387, 0.6646], ["O", 0.9627, 0.0736, 0.7863], ["Zr", 0.1431, 0.1678, 0.9042], ["O", 0.0182, 0.3059, 0.8871], ["O", 0.0233, 0.8213, 0.7796], ["O", 0.8053, 0.0081, 0.5754], ["Lu", 0.2168, 0.0102, 0.5506], ["O", 0.8014, 0.8589, 0.854], ["Lu", 0.115, 0.5672, 0.5744], ["O", 0.9829, 0.463, 0.5234], ["O", 0.2694, 0.5308, 0.9434], ["Lu", 0.9304, 0.6985, 0.8305], ["O", 0.0303, 0.5659, 0.886], ["O", 0.2225, 0.6772, 0.6179], ["O", 0.9257, 0.4197, 0.8254], ["O", 0.257, 0.8397, 0.5195], ["O", 0.5449, 0.7245, 0.9583], ["O", 0.5162, 0.9509, 0.5304], ["Zr", 0.5286, 0.121, 0.6933], ["Zr", 0.8367, 0.827, 0.5687], ["O", 0.6465, 0.9757, 0.7293], ["Zr", 0.0671, 0.2061, 0.7473], ["O", 0.8898, 0.3716, 0.9779], ["O", 0.2488, 0.0492, 0.9467], ["O", 0.2546, 0.0447, 0.8577], ["Lu", 0.0869, 0.7967, 0.6414], ["Lu", 0.4844, 0.8814, 0.5989], ["O", 0.0562, 0.1864, 0.9653], ["O", 0.4913, 0.4654, 0.6042], ["O", 0.1943, 0.0636, 0.7685], ["O", 0.7133, 0.3677, 0.8629], ["Lu", 0.4001, 0.6724, 0.8313], ["Lu", 0.8755, 0.45, 0.9039], ["O", 0.2344, 0.4309, 0.604], ["O", 0.2559, 0.5488, 0.8555], ["O", 0.2728, 0.7751, 0.7859], ["Lu", 0.8861, 0.2213, 0.8374], ["O", 0.5719, 0.5307, 0.5097], ["Zr", 0.3832, 0.8319, 0.7309], ["O", 0.0469, 0.0272, 0.5159], ["Lu", 0.8812, 0.9607, 0.9055], ["Lu", 0.6192, 0.8871, 0.8172], ["O", 0.6004, 0.0186, 0.6341], ["Lu", 0.375, 0.9436, 0.904], ["Zr", 0.3583, 0.107, 0.8004], ["O", 0.3925, 0.0034, 0.7042], ["O", 0.7938, 0.1376, 0.8966], ["Zr", 0.1122, 0.4299, 0.8407], ["O", 0.4369, 0.2039, 0.7495], ["O", 0.8898, 0.8507, 0.6383], ["O", 0.5483, 0.9988, 0.8779], ["O", 0.9725, 0.7056, 0.583], ["O", 0.6595, 0.2379, 0.7188], ["O", 0.1947, 0.858, 0.6991], ["O", 0.7396, 0.513, 0.6043], ["Zr", 0.0942, 0.9573, 0.8149], ["O", 0.2618, 0.2053, 0.5364], ["O", 0.8784, 0.8697, 0.4933], ["Zr", 0.3851, 0.6217, 0.6481], ["O", 0.7311, 0.7125, 0.5251], ["O", 0.6474, 0.1026, 0.4908], ["O", 0.0717, 0.148, 0.6814], ["O", 0.1509, 0.2959, 0.798], ["O", 0.993, 0.4787, 0.622], ["O", 0.4928, 0.2563, 0.6509], ["Zr", 0.3807, 0.4152, 0.9065], ["Zr", 0.666, 0.1445, 0.5711], ["O", 0.0708, 0.8124, 0.8691], ["O", 0.8349, 0.0431, 0.6817], ["O", 0.7199, 0.9333, 0.9475], ["O", 0.5093, 0.2146, 0.5602], ["O", 0.4909, 0.5107, 0.8674], ["O", 0.4588, 0.692, 0.586], ["O", 0.9989, 0.2475, 0.6003], ["O", 0.3237, 0.7715, 0.886], ["O", 0.3844, 0.3676, 0.9815], ["O", 0.5254, 0.7384, 0.7669], ["Lu", 0.8606, 0.6238, 0.6511], ["O", 0.533, 0.5423, 0.6867], ["Zr", 0.6188, 0.166, 0.8848], ["Zr", 0.1385, 0.7002, 0.7431], ["Zr", 0.11, 0.3304, 0.6445], ["O", 0.9103, 0.8067, 0.9547], ["O", 0.1354, 0.6158, 0.4959], ["O", 0.336, 0.9883, 0.6063], ["Zr", 0.3829, 0.306, 0.5953], ["Lu", 0.9204, 0.4647, 0.7513], ["O", 0.0159, 0.6651, 0.6928], ["Lu", 0.7891, 0.1072, 0.746], ["O", 0.2493, 0.3094, 0.8855], ["O", 0.7487, 0.5507, 0.9528], ["O", 0.2626, 0.2222, 0.638], ["O", 0.7428, 0.2554, 0.615], ["O", 0.7818, 0.6137, 0.7858]]}, "definitions": "The barrier for holes is the channel's valence edge less the insulator's, and that for electrons is the insulator's conduction edge less the channel's. By our own rule, the glass's valence edge passes over one filled level for every 20 anions, which in oxides usually puts it 0.2 to 0.7 eV under the highest, and with nitrogen can put it further. Its conduction edge passes over up to as many empty levels that are spread over fewer than ten atoms.", "run_times": ["r²SCAN and HSE06 on the channel's crystal in our DFT code (8 atoms): 40 s on 16 vCPUs (AMD EPYC).", "melt, quench and vibrations of the glass with PET-MAD, 6 runs (99 atoms): 1,345 to 3,132 s each on 4 vCPUs (AMD EPYC, Intel Xeon).", "r²SCAN relaxation of the glass in our DFT code, 6 runs (99 atoms): 239 to 642 s each on 16 vCPUs (AMD EPYC, Intel Xeon).", "levels of the glass in our DFT code, once with HSE06 and twice with dielectric-dependent PBE0, 6 runs (99 atoms): 578 to 1,385 s each on 16 vCPUs (AMD EPYC, Intel Xeon).", "melt and quench of the insulator on the channel with PET-MAD, 10 runs (214 atoms): 534 to 3,500 s each on 16 vCPUs (AMD EPYC, Intel Xeon).", "r²SCAN relaxation of the stack in our DFT code, 10 runs (214 atoms): 183 to 597 s each on 16 vCPUs (AMD EPYC, Intel Xeon)."]}